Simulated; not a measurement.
{"formula": "Ca2AgCuF8", "space_group": "P-1", "property": "a calculation that gave no result", "of": {"calculation": "magnetocrystalline anisotropy", "settings": {"functional": "r2SCAN", "self-consistent": false}}, "method": {"name": "magnetocrystalline anisotropy, for the crystal as relaxed in r²SCAN+U (U = 3 eV on Cu)", "program": "dft"}, "notes": ["The remaining notes are on the crystal's structure and ground state.", "r²SCAN+U can choose the wrong magnetic order, or give one to a crystal that really has none.", "Where Cu is beyond divalent, the gap and the moments can be false: r²SCAN with a U gave both to LaCuO₃, whose films are paramagnetic metals (Wang et al., arXiv:2504.07369, 2025)."], "caution": "The crystal's structure or ground state is in some doubt; see the notes after the results.", "structure": {"cell": {"a": 3.903, "b": 5.325, "c": 7.79, "alpha": 82.4, "beta": 88.92, "gamma": 82.18}, "sites": [["Ag", "1a", 0, 0, 0], ["Ca", "2i", 0.4971, 0.49, 0.2558], ["Cu", "1b", 0, 0, 0.5], ["F", "2i", 0.053, 0.2681, 0.7782], ["F", "2i", 0.0572, 0.225, 0.2945], ["F", "2i", 0.4075, 0.7616, 0.4716], ["F", "2i", 0.449, 0.7464, 0.9745]], "relaxed_in": "r²SCAN+U (U = 3 eV on Cu)", "starting_structure": "a calculated one from the Alexandria database"}, "ground_state": {"method": "r²SCAN+U", "program": "dft", "energy_above_hull_meV_per_atom": 37, "magnetic_order": "ferrimagnetic"}, "notes_on_the_results": {"notes": ["The anisotropy is not settled, since second variation couldn't be solved, and self-consistent runs alone aren't made for an order of so low a symmetry. The finest k-mesh has 72 points, with a smearing of 0.05 eV.", "The remaining notes are on the crystal's structure and ground state.", "The crystal has moments on Ag, which has no U, and in our tests on such compounds the gap in r²SCAN+U was typically a third of HSE06's."]}, "run_times": {"this_calculation": ["r²SCAN single point with force-theorem magnetic anisotropy, stopped by an error (12 atoms, 72 k-points, spin-polarised): 23 s on 16 vCPUs (AMD EPYC).", "r²SCAN single point (12 atoms, 72 k-points, spin-polarised): 38 s on 4 vCPUs (AMD EPYC).", "pymatgen, Ewald sums of magnetic dipoles: 1 s on 4 vCPUs (Intel Xeon).", "Together these used 8.7 vCPU-minutes."]}}